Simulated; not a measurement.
{"formula": "CuAlGeS4", "space_group": "I-4", "property": "point defect", "of": {"defect": "F on S's site"}, "method": {"name": "HSE06 supercell at one k-point, with the atoms held where r²SCAN left them after a search in PBEsol, and corrected for its size", "program": "VASP 6.6.1, with our DFT code for the band gap and the permittivities, and pydefect 0.10.1 for the correction"}, "notes": ["Charges from +1 to −1 were calculated, in a supercell of 56 atoms whose images lie 10.7 Å apart. There, at one mean-value k-point, away from Γ, VASP relaxed eleven defect structures with PBEsol, and then, with r²SCAN, the best at each charge that the defect held. A relaxation stops, often at its first step in the second functional, once it is predicted to gain under 4 meV more in the first or 8 meV in the second, and that gain is counted. One that runs out of steps may have up to 50 meV left. The size correction (after Kumagai and Oba) uses a static permittivity of 7.8 to 9.2 by axis.", "Only the nearest neighbours are listed, so longer bonds may be left out.", "The remaining notes are on the crystal's structure and ground state.", "r²SCAN puts Cu's and Ag's filled d levels too high, so such a compound's gap is typically 0.6 to 1.1 eV too narrow, and can close."], "caution": "Some of these results are doubtful; see the notes after them.", "values": {"host_band_gap_eV": 2.97, "stable_charges": [1, 0, -1], "transition_levels": [{"charges": "+1/0", "above_valence_band_eV": 1.23, "below_conduction_band_eV": 1.75}, {"charges": "0/-1", "above_valence_band_eV": 1.53, "below_conduction_band_eV": 1.44}]}, "structure": {"cell": {"a": 5.338, "c": 10.031}, "sites": [["Cu", "2a", 0, 0, 0], ["Al", "2b", 0, 0, 0.5], ["Ge", "2c", 0, 0.5, 0.25], ["S", "8g", 0.2452, 0.2498, 0.3719]], "relaxed_in": "r²SCAN", "starting_structure": "a calculated one, made by putting other elements into a structure from the Materials Project or the Crystallography Open Database and relaxing it with the learned potential PET-OMat"}, "ground_state": {"method": "r²SCAN", "program": "our DFT code", "energy_above_hull_meV_per_atom": 0, "magnetic_order": "none"}, "notes_on_the_results": {"notes": ["VASP then ran HSE06 on three of the defect's structures and on the perfect cell, with the atoms held. Those are the states that were stable in r²SCAN or might become so, and the hybrid hasn't tested any other charge. The valence-band top is the perfect cell's highest level, moved by r²SCAN's step from its k-point to the true top, and the gap of 3.0 eV is HSE06's by our DFT code.", "As the Fermi level rises through the gap, the defect's charge goes from +1 to 0, then −1. (+1/0) lies 1.23 eV above the valence-band top and 1.75 eV below the conduction-band bottom. (0/−1) lies 1.53 eV above the valence-band top and 1.44 eV below the conduction-band bottom.", "Counting from the valence-band top, the study from r²SCAN's energies, in the same gap, has (+1/0) at 1.18 eV; (0/−1) at 1.56 eV.", "At a charge of +1, it has 1 Al at 1.76 Å and 1 Ge at 2.24 Å, where S had 1 Ge at 2.23 Å, 1 Al at 2.27 Å and 1 Cu at 2.30 Å (of which 1 Cu is now 3.36 Å away), and lies 0.8 Å off the site. At a charge of 0, with one unpaired electron and 57% of the atoms' spin on one Ge and one S, it has 1 Al at 1.69 Å, where S had 1 Ge at 2.23 Å, 1 Al at 2.27 Å and 1 Cu at 2.30 Å (of which 1 Cu is now 3.01 Å away and 1 Ge is now 2.58 Å away), and lies 0.7 Å off the site. At a charge of −1, it has 1 Al at 1.68 Å, where S had 1 Ge at 2.23 Å, 1 Al at 2.27 Å and 1 Cu at 2.30 Å (of which 1 Cu is now 2.86 Å away and 1 Ge is now 2.71 Å away), and lies 1.0 Å off the site.", "HSE06 often makes so wide a gap too narrow, by a few tenths of an eV or, in the widest, by over 2 eV, so levels may lie further from one edge or both than is given, and one just inside the true gap may be missed."], "on_the_method": {"known_error": "Twenty donors' levels were 0.13 eV from measured ones on average, but the eight deeper than 0.1 eV were 0.3 off and the worst 1.2."}}, "run_times": {"this_property": ["Our DFT code, r²SCAN single point (7 atoms, 75 k-points): 5 s on 4 vCPUs (AMD EPYC).", "Our DFT code, HSE06 single point with band energies (7 atoms, 75 k-points, bands at 5 k-points): 46 s on 16 vCPUs (AMD EPYC).", "Our DFT code, r²SCAN single point with band energies (7 atoms, 128 k-points, bands at 4 k-points): 8 s on 4 vCPUs (Intel Xeon).", "Our DFT code, r²SCAN DFPT Γ-point phonons, permittivity and Born charges with their ground state (7 atoms, 5×5×5 k-mesh, further k-points of its own for the field's response): 20 s on 16 vCPUs (AMD EPYC).", "pydefect, finite-size charge corrections, 12 runs: 2 to 3 s each on 4 vCPUs, summing to 28 s.", "Its runs, timed or not, include those on the perfect crystal, and the semilocal search for the defect's structures."]}}